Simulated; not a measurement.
{"formula": "AlTe", "space_group": "P-6m2", "property": "band gap", "method": {"name": "HSE06, without phonons or spin–orbit coupling, but for the values that name the coupling", "program": "dft", "known_error": "In our tests on 150 semiconductors to which it gave 1 to 4 eV, HSE06 missed the measured gap by 0.3 eV on average, and was up to about 1 eV too narrow in ionic ones."}, "notes": ["HSE06's band edges were sought on its k-mesh, at points where the ground state's bands lie at or near their edges, and where its own levels pointed to a narrower gap. So a place that symmetry doesn't fix is usually taken from those bands, and is only rough.", "The change that spin–orbit coupling makes to the gap is from HSE06 made self-consistent with it.", "In our tests on 16 gaps under 4 eV, HSE06 with the coupling was 0.2 eV narrower than measured on average, and it can be 1 eV narrower in an ionic crystal.", "Coordinates of k are in the reciprocal axes of the conventional cell."], "structure": {"cell": {"a": 4.082, "c": 17.347}, "sites": [["Al", "2g", 0, 0, 0.0739], ["Al", "2h", "1/3", "2/3", 0.4261], ["Te", "2g", 0, 0, 0.3532], ["Te", "2i", "2/3", "1/3", 0.1469]], "relaxed_in": "r²SCAN+rVV10", "starting_structure": "a calculated one from the Alexandria database"}, "values": {"band_gap_eV": 1.5, "gap_type": "indirect", "valence_top_at": "Γ", "conduction_bottom_at": "near k = (0.5, 0, 0.33)", "least_direct_gap_eV": 2.42, "least_direct_gap_at": "Γ", "band_gap_with_spin_orbit_eV": 1.41, "least_direct_gap_with_spin_orbit_eV": 2.34}, "ground_state": {"method": "r²SCAN+rVV10", "program": "dft", "energy_above_hull_meV_per_atom": 2, "band_gap_eV": 1.16, "band_gap_with_spin_orbit_eV": 1.09, "magnetic_order": "none"}, "run_times": {"this_property": ["HSE06 single point with band energies, 2 runs (8 atoms): 7 s (16 k-points, bands at 1 k-point) and 31 s (98 k-points, bands at 7 k-points) on 16 vCPUs (AMD EPYC).", "HSE06+SOC single point with band energies (8 atoms, 16 k-points, bands at 1 k-point): 26 s on 16 vCPUs (AMD EPYC).", "Together these used 17 vCPU-minutes."]}}